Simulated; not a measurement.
{"material": "amorphous Si₅₈Mg₄₂ oxynitride with 41% N", "family": "silicate glasses and oxynitrides", "design": {"base": "Si", "second": "Mg", "second_percent": 42, "third": null, "third_percent": 0, "fourth": null, "fourth_percent": 0, "nitrogen": 41}, "nominal_atomic_percent": {"Mg": 18.17, "N": 23.26, "O": 33.47, "Si": 25.1}, "method": "The learned potential PET-MAD-S 1.6 cooled 6 melts of about 103 atoms (starting temperature 3800 to 4100 K) at 83 to 89 K/ps, with its pressure corrected to DFT's, to 45% of their starting temperature, and then to 300 K in a few ps. r²SCAN+rVV10 then relaxed each glass's atoms and volume at 0 K. Springs kept the hot anions from pairing. So fast a quench leaves more disorder than a real glass has, and the composition may really crystallise or unmix. VASP then calculated the cells in r²SCAN+rVV10 at one k-point, without spin. A cell counts as relaxed if no force is over 0.15 eV/Å. A learned potential proposes how the ions follow a strain or a field, and directions in which it slides are pinned. That can leave one cell's modulus a fifth too high. The moduli are Voigt's averages, an upper bound. Neighbours are counted within 1.32 times the cation's usual distance to its three nearest anions, and their means are over the cations. The mean bond length averages each kind of bond's median. The formation energy is from the elements' crystals and molecules, whose runs had their own cutoff and k-meshes, with no correction. The electrons' responses are plain r²SCAN's. The spectrum is of independent electrons on a finer mesh, with the empty bands raised by HSE06's shift. Tauc's line is fitted where α is 30,000 to 200,000 per cm, and no gap is given where it ends well below the cells' lowest transitions. The index is at 633 nm, from ε∞ in a finite field, with that spectrum's dispersion.", "check_against_measurements": {"summary": "Against measurements on dense films and bulk glasses of oxides and oxynitrides, this method's mean error, and its root-mean-square error in a change, were: density 1% low and 5% (45 cases); Young's modulus 18% low and 21% (29 cases); index 1% high and 3% (34 cases); dielectric constant κ 3% low and 37% (76 cases); Tauc gap 13% low and 23% (31 cases, and 1 with no value). Over amorphous materials of all sorts, they were 1% high and 2% for 50 bond lengths, and 1% high and 13% for 53 coordination numbers. No formation energy or thermal conductivity was compared.", "properties": {"density": {"bar": "met", "least_change_taken_as_resolved": "12%"}, "Young's modulus": {"bar": "missed, with an error in a change of 21% (23% among films), against a bar of 11% and 64% for predicting no change", "least_change_taken_as_resolved": "26%"}, "refractive index": {"bar": "missed, with an error in a change of 4.1% among films, against a bar of 3.5% and 19% for predicting no change", "least_change_taken_as_resolved": "7%"}, "dielectric constant κ": {"bar": "missed, with an error in a change of 37% (45% among films), against a bar of 15% and 90% for predicting no change", "least_change_taken_as_resolved": "45%"}, "Tauc gap": {"bar": "missed, with an error in a change of 23%, against a bar of 9% and 39% for predicting no change", "least_change_taken_as_resolved": "26%"}, "mean bond length": {"bar": "missed, with an error in a change of 2.7% among films, against a bar of 2% and 22% for predicting no change", "least_change_taken_as_resolved": "4%"}, "mean coordination number": {"bar": "missed, with an error in a change of 13% (15% among films), against a bar of 10% and 69% for predicting no change", "least_change_taken_as_resolved": "17%"}}}, "density_g_per_cm3": {"mean": 2.889, "standard_error": 0.012, "cells": 6}, "youngs_modulus_gpa": {"mean": 145.011, "standard_error": 2.478, "cells": 6}, "refractive_index": {"mean": 1.782, "standard_error": 0.002, "cells": 4}, "static_dielectric_constant": {"mean": 8.988, "standard_error": 0.189, "cells": 4}, "tauc_gap_ev": {"mean": 4.941, "standard_error": 0.113, "cells": 4}, "mean_coordination": {"mean": 4.285, "standard_error": 0.025, "cells": 6}, "mean_bond_length_angstrom": {"mean": 1.866, "standard_error": 0.004, "cells": 6}, "formation_energy_ev_per_atom": {"mean": -2.174, "standard_error": 0.006, "cells": 6}, "reuss_lower_bound_on_youngs_modulus_gpa": 136.83, "neighbours": {"Mg": {"N": {"number": 1.777, "median_distance_angstrom": 2.153}, "O": {"number": 2.911, "median_distance_angstrom": 2.036}}, "N": {"Mg": {"number": 1.382, "median_distance_angstrom": 2.153}, "Si": {"number": 2.201, "median_distance_angstrom": 1.713}}, "O": {"Mg": {"number": 1.583, "median_distance_angstrom": 2.036}, "Si": {"number": 1.466, "median_distance_angstrom": 1.654}}, "Si": {"N": {"number": 2.045, "median_distance_angstrom": 1.713}, "O": {"number": 1.948, "median_distance_angstrom": 1.654}}}, "spectrum": {"note": "Near and below the gap it includes the defect states that so fast a quench leaves.", "photon_energy_ev": [3.9, 4.4, 4.9, 5.4, 5.9, 6.4, 6.9, 7.4, 7.9], "epsilon_2": [0.0, 0.013, 0.058, 0.146, 0.274, 0.507, 0.852, 1.318, 1.798]}, "notes_on_the_results": {"remarks": ["HSE06's highest filled and lowest empty levels at Γ, which may be a defect's, lie 4.35, 4.14, 4.48, 4.01 eV apart in the cells. It puts the six levels on each side of the gap 0.93 eV further apart, on average, than r²SCAN does.", "Tauc's line is fitted to the cells' mean r²SCAN spectrum of independent electrons, raised by that much, where α is 30,000 to 200,000 cm⁻¹. α first reaches 10,000 cm⁻¹ at 5.05 eV and 100,000 cm⁻¹ at 6.65 eV.", "The cells' own indices are 1.786, 1.775, 1.784, 1.782, and those cells' mean density is 2.904 g/cm³."]}, "run_times": ["melt and quench on the learned potential PET-MAD-S 1.6 (with VASP's single points, to correct its pressure), 6 runs (101 to 104 atoms): 4,515 to 10,788 s each on 4 vCPUs (AMD EPYC, Intel Xeon).", "r²SCAN+rVV10 relaxation in VASP, 6 runs (101 to 104 atoms): 200 to 408 s each on 16 vCPUs (AMD EPYC).", "r²SCAN response to a field in VASP, 4 runs (102 to 104 atoms): 570 to 1,303 s each on 16 vCPUs (AMD EPYC).", "r²SCAN+rVV10 force constants in VASP, 4 runs (102 to 104 atoms): 397 to 778 s each on 16 vCPUs (AMD EPYC, Intel Xeon).", "r²SCAN+rVV10 elastic constants in VASP, 6 runs (101 to 104 atoms): 472 to 1,268 s each on 16 vCPUs (AMD EPYC, Intel Xeon).", "HSE06 levels in VASP, 4 runs (102 to 104 atoms): 96 to 156 s each on 16 vCPUs (AMD EPYC).", "r²SCAN optical spectrum in VASP, 4 runs (102 to 104 atoms): 348 to 773 s each on 16 vCPUs (AMD EPYC)."]}